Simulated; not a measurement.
{"formula": "AlN", "space_group": "P6_3mc", "property": "the electronic and static permittivities, Born charges and optical vibrations at Γ", "method": {"name": "the dielectric response, starting from the crystal as relaxed in PBE", "program": "our DFT code", "run_in": "PBE", "as_run": ["Our DFT code calculated the response to a field and the vibrations at Γ by perturbation theory in PBE, for the relaxed crystal."], "by_quantity": ["birefringence: PBE, of the electrons alone, at long wavelengths; in size", "refractive index: PBE, of the electrons alone, at long wavelengths"], "in_general": "Perturbation theory gives the electronic permittivity and, except in most magnets, the Born charges. Where it can't take the ground state's functional, another stands in. Harmonic vibrations give the ions' part. Against measurements, r²SCAN's electronic permittivity was typically 5% off (HSE06's 2%), at worst 31% high or 66% low, and the top frequency 3%. Across 120 crystals, r²SCAN's static permittivity was typically 4% off below 20, and 21% above. Our DFT code gives the electrons' response and force constants. A repeat uses VASP. Our own scripts take slopes where runs give only forces or Berry phases, impose symmetry and sum rules, find the modes, and apply Gonze and Lee's formulas."}, "notes": ["Our DFT code calculated the response to a field and the vibrations at Γ by perturbation theory in PBE, for the relaxed crystal."], "structure": {"cell": {"a": 3.13, "c": 5.018}, "sites": [["Al", "2b", "1/3", "2/3", 0], ["N", "2b", "1/3", "2/3", 0.3815]], "relaxed_in": "PBE", "starting_structure": "a measured one from the Crystallography Open Database"}, "values": {"electronic_permittivity": 4.55, "static_permittivity": 8.8, "refractive_index": 2.133, "birefringence": 0.052, "lowest_optical_vibration_at_Γ_in_cm⁻¹": 237, "highest_vibration_at_Γ_without_the_longitudinal_shift_in_cm⁻¹": 705, "highest_vibration_at_Γ_with_the_longitudinal_shift_in_cm⁻¹": 882}, "notes_on_the_results": {"notes": ["Electronic permittivity ε∞, with the ions held: 4.48 in the plane of a and b and 4.70 along c, with a mean of 4.55. Well below the gap and above the vibrations, the mean gives a refractive index of 2.133, and the birefringence is 0.052, with the higher index for a field along c.", "Born charges in e, as means over directions: Al +2.58, N −2.58. For a shift and a field along c they are +2.69 and −2.69.", "Static permittivity, with the ions free and the cell held: 8.29 in the plane of a and b and 9.83 along c, with a mean of 8.81. Of the 4.26 that the ions add to the mean, 2.54 comes from the vibration at 648 cm⁻¹ (kinetic energy 66% N and 34% Al) and 1.71 from that at 594 cm⁻¹ (66% N and 34% Al). The polar vibrations' mean frequency, weighted by what each adds and taken over inverse squares, is 624 cm⁻¹.", "Optical vibrations at Γ, without the longitudinal shift, in cm⁻¹: 237 (×2), 536, 594*, 635 (×2), 648* (×2), 705. Those marked * are infrared-active. The lowest one's kinetic energy is 71% Al and 29% N, and the highest one's 100% N. With the field that a long polar wave brings, the highest frequency in any direction is 882 cm⁻¹, and that vibration's kinetic energy is 66% N and 34% Al."]}, "run_times": {"this_calculation": ["Our DFT code, PBE DFPT Γ-point phonons, permittivity and Born charges with their ground state (4 atoms, 320 k-points, 384-point k-mesh for the field's response in a reduced basis): 21 s on 4 vCPUs (Intel Xeon)."]}}